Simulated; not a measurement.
{"formula": "ScInS3", "space_group": "P2_1/m", "property": "dielectric response", "method": {"name": "r²SCAN perturbation theory for the field, and r²SCAN+rVV10 finite displacements for the vibrations, at 0 K", "program": "dft", "known_error": "In our tests against measurements, in r²SCAN, electronic permittivities over 5, in transition metals' compounds, were typically 16% too high (12 crystals), and static ones under 20 in those compounds were 13% off (10, mostly measured at room temperature)."}, "notes": ["The indices and the reflectance, at normal incidence, hold well below the gap and above the vibrations, and the polarisability is by Clausius and Mossotti's relation. A single permittivity is a mean over directions, and the single index and the reflectance follow from the mean electronic permittivity. The principal indices are listed lowest first, and the birefringence is their spread.", "Tensors have x along a and y in the plane of a and b, and a Born tensor is that of the atom at its site's listed position, with a row for each direction of the field. An element's sites are numbered in the structure's order.", "The listed frequencies are harmonic, at Γ and transverse, with each degenerate set given once. Stability away from Γ wasn't calculated.", "The remaining notes are on the crystal's structure and ground state.", "The gap in r²SCAN+rVV10 is typically 20 to 30% too narrow, by our tests."], "caution": "The crystal's structure or ground state is in some doubt; see the notes after the results.", "structure": {"cell": {"a": 6.499, "b": 3.853, "c": 9.941, "beta": 99.94}, "sites": [["Sc", "2e", 0.0118, 0.25, 0.1623], ["In", "2e", 0.5109, 0.25, 0.702], ["S", "2e", 0.1509, 0.25, 0.7251], ["S", "2e", 0.3126, 0.25, 0.3809], ["S", "2e", 0.7738, 0.25, 0.9316]], "relaxed_in": "r²SCAN+rVV10", "starting_structure": "a calculated one from the Alexandria database"}, "values": {"static_permittivity": 15.2, "electronic_permittivity": 5.96, "ionic_permittivity": 9.21, "refractive_index": 2.44, "principal_refractive_indices": [2.331, 2.477, 2.511], "birefringence": 0.18, "reflectance_below_the_gap": 0.175, "electronic_polarisability_Å3_per_formula_unit": 18.2, "static_permittivity_tensor": [[12.7, 0, 5.6], [0, 14.1, 0], [5.6, 0, 18.7]], "electronic_permittivity_tensor": [[6.23, 0, 0.24], [0, 6.14, 0], [0.24, 0, 5.51]], "born_charges_e": [{"site": "Sc", "mean": 3.62, "tensor": [[3.0, 0, -0.15], [0, 4.52, 0], [0.54, 0, 3.34]]}, {"site": "In", "mean": 3.18, "tensor": [[3.59, 0, 0.58], [0, 2.89, 0], [0.16, 0, 3.06]]}, {"site": "S1", "mean": -2.24, "tensor": [[-2.76, 0, 0.89], [0, -2.7, 0], [0.62, 0, -1.26]]}, {"site": "S2", "mean": -2.16, "tensor": [[-1.78, 0, -0.72], [0, -2.42, 0], [-0.58, 0, -2.28]]}, {"site": "S3", "mean": -2.4, "tensor": [[-2.05, 0, -0.6], [0, -2.29, 0], [-0.74, 0, -2.86]]}], "infrared_active_frequencies_cm-1": [70, 76, 135, 184, 187, 224, 246, 279, 302, 309, 348, 375], "permittivity_that_each_adds": [3.43, 0.09, 0.86, 0.0, 0.64, 0.86, 1.73, 0.57, 0.07, 0.21, 0.41, 0.34], "other_optical_frequencies_cm-1": [28, 56, 65, 96, 113, 171, 186, 187, 251, 254, 287, 305, 316, 330, 385], "highest_polar_longitudinal_frequency_cm-1": 416}, "ground_state": {"method": "r²SCAN+rVV10", "program": "dft", "energy_above_hull_meV_per_atom": 77, "magnetic_order": "none"}, "notes_on_the_results": {"notes": ["Light that passes straight through the layers has indices of 2.477 and 2.494, which differ by 0.017.", "For a field straight across the layers the static permittivity is 18.7. Of the 9.21 that the ions add to the mean permittivity, 3.43 comes from the vibration at 70 cm⁻¹ (kinetic energy 46% S, 42% In and 12% Sc), 1.73 from that at 246 cm⁻¹ (57% S and 42% Sc) and 0.86 from that at 135 cm⁻¹ (64% S, 22% In and 15% Sc). The polar vibrations' mean frequency, weighted by what each adds and taken over inverse squares, is 105 cm⁻¹.", "The lowest optical vibration's kinetic energy is 60% In and 35% S, and the highest one's 83% S.", "The structure's symmetry forbids piezoelectricity.", "The remaining notes are on the crystal's structure and ground state.", "Another structure of this formula, one from Alexandria in space group Cmc2_1, lies 24 meV per atom below the crystal."]}, "run_times": {"this_property": ["r²SCAN+rVV10 finite-difference Γ-point phonons with their ground state (10 atoms, 60 k-points): 52 s on 16 vCPUs (AMD EPYC).", "r²SCAN DFPT permittivity and Born charges with their ground state (10 atoms, 60 k-points, further k-points of its own for the field's response): 26 s on 16 vCPUs (AMD EPYC).", "Together these used 21 vCPU-minutes."]}}